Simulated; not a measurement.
{"material": "AlN with Y on 16.7% of the cation sites, as a (0001) film at -1% biaxial strain", "series": ["AlN with 8 X on cation sites, in a cell of 48 formula units, as a film at -1% strain: the element X changes", "AlN with n Y on cation sites, in a cell of 48 formula units, as a film at -1% strain: the number n changes", "AlN with 8 Y on cation sites, in a cell of 48 formula units, as a film: the strain changes", "Wurtzites with 8 Y on cation sites, in a cell of 48 formula units, as a film at -1% strain: the host changes"], "method": "Plane-wave PAW DFT in our DFT code, with static nuclei, in a neutral periodic cell of 48 formula units, Al40Y8N48. Structures were searched with the learned potential PET-MAD, which also proposed the steps, and relaxed on r²SCAN+rVV10's forces at the k-point (¼, ¼, ¼). Values in r²SCAN, PBEsol and LDA are each relaxed again in that functional, on its own lattice, and HSE06's are single points on the r²SCAN+rVV10 structures. Energies, gaps and charges are taken on four k-points that include Γ, after a search for lower electronic states, which also tries spin in the main method, and in the others if the gap is narrow. A gap is between the last filled and the first empty level there, a defect's included. The smooth cutoff is centred at 570 eV, or 510 eV in HSE06. The film is a bulk cell with no surfaces, whose plane is held at this strain from the same composition's stress-free wurtzite phase (positive is tensile). Its height is free. The cations are in one fixed quasi-random arrangement. Coordinations are Hoppe's effective ones, with their weighted bond lengths. The layered structure is the wurtzite's own cell, relaxed with each column's mean buckling held at zero, so it needn't be a minimum. Two cells' levels are lined up by the mean electrostatic potential at their N atoms. There is no vibrational, surface or interface energy.", "known_errors": ["The checks against measurements give mean differences, for r²SCAN+rVV10 unless another method is named. Our marks were set beforehand. A value's is in brackets, and changes between compositions or stresses have to be within 50% of their size, with 80% going the right way.", "The lattice constant a, against AlScN and GaScN films: 0.8% off on 13 values (mark 1%); the changes are 31% off; 9 of 9 go the right way. This met our marks.", "The ratio c/a, against AlScN, AlBN, GaScN and ZnMgO films: 0.9% off on 20 values (mark 1.5%); the changes are 33% off; 12 of 12 go the right way. This met our marks.", "The HSE06 gap, against AlScN, AlBN, AlYN and ZnMgO films: 12% off on 13 values (mark 10%); the changes are 39% off; 7 of 8 go the right way. This missed our marks.", "The dopant's share past which rock salt is lower than wurtzite, against where it first appears in films: 33% off on 4 values (mark 25%). This missed our marks. It's 49% against 35 to 40% in AlScN, 37% against 58% in ZnMgO, and 19% against 30% in AlCrN.", "Other dopants weren't checked, nor the effects of vacancies or strain.", "VASP's r²SCAN+rVV10 differs by 1% on 7 energies (of 339 meV per formula unit on average).", "In undoped crystals, on 33 energies (of 350 meV per formula unit on average), the differences from the RPA are 3% for r²SCAN+rVV10, 5% for r²SCAN, 9% for PBEsol, 6% for LDA and 4% for HSE06.", "A doped cell's stress-free phases are searched twice, the second time harder. So a lower form may remain.", "Another quasi-random arrangement of the dopants changed 36 energies between phases by 5% on average, and 27 meV per formula unit at most."], "energy_over_the_wurtzite_phase_meV_per_formula_unit": {"layered hexagonal (held flat)": {"r²SCAN+rVV10": 466.1, "r²SCAN": 466.7, "PBEsol": 422.9, "LDA": 435.0, "HSE06": 456.7, "methods_agree_on_the_sign": "yes"}}, "lowest_of_these": {"r²SCAN+rVV10": "wurtzite", "r²SCAN": "wurtzite", "PBEsol": "wurtzite", "LDA": "wurtzite", "HSE06": "wurtzite"}, "changes": {"from": "AlN with Y on 16.7% of the cation sites, as a (0001) film at 0% biaxial strain", "the layered hexagonal (held flat) phase's energy over the wurtzite phase's, in meV per formula unit": {"r²SCAN+rVV10": 66.9, "r²SCAN": 64.6, "PBEsol": 67.6, "LDA": 70.7, "HSE06": 65.9, "methods_agree_on_the_sign": "yes"}, "the wurtzite phase's gap, in eV": {"r²SCAN+rVV10": 0.03, "r²SCAN": 0.04, "PBEsol": 0.03, "LDA": 0.05, "HSE06": 0.03, "methods_agree_on_the_sign": "too close to tell"}, "the wurtzite phase's last filled and first empty levels, in eV": {"HSE06": [0.02, 0.05]}}, "phases": {"wurtzite": {"search": "PET-MAD relaxed 17 starts, of which 17 kept this phase, and r²SCAN+rVV10 refined 1.", "r²SCAN+rVV10": {"a_A": 3.192, "c_A": 5.116, "c_over_a": 1.603, "mean_u": 0.383, "least_and_most_buckling_of_a_column_A": [0.22, 0.72], "volume_per_cation_site_A3": 22.57, "by_element": {"Al": {"coordination": 4.0, "bond_A": 1.899, "bader_charge_e": 2.49}, "Y": {"coordination": 4.0, "bond_A": 2.197, "bader_charge_e": 1.97}, "N": {"coordination": 3.7, "bond_A": 1.915, "bader_charge_e": -2.4}}, "mean_stress_in_the_plane_GPa": -3.7}, "r²SCAN": {"a_A": 3.196, "c_A": 5.124}, "PBEsol": {"a_A": 3.198, "c_A": 5.116}, "LDA": {"a_A": 3.174, "c_A": 5.074}, "gap_eV": {"r²SCAN+rVV10": 3.91, "r²SCAN": 3.94, "PBEsol": 3.28, "LDA": 3.46, "HSE06": 4.68}}, "layered hexagonal (held flat)": {"r²SCAN+rVV10": {"a_A": 3.192, "c_A": 4.759, "c_over_a": 1.491, "mean_u": 0.5, "least_and_most_buckling_of_a_column_A": [0.0, 0.0], "volume_per_cation_site_A3": 20.99, "by_element": {"Al": {"coordination": 3.3, "bond_A": 1.817, "bader_charge_e": 2.51}, "Y": {"coordination": 4.3, "bond_A": 2.161, "bader_charge_e": 1.95}, "N": {"coordination": 3.0, "bond_A": 1.83, "bader_charge_e": -2.42}}, "mean_stress_in_the_plane_GPa": -29.9}, "r²SCAN": {"a_A": 3.196, "c_A": 4.795}, "PBEsol": {"a_A": 3.198, "c_A": 4.704}, "LDA": {"a_A": 3.174, "c_A": 4.649}, "gap_eV": {"r²SCAN+rVV10": 2.76, "r²SCAN": 2.84, "PBEsol": 2.19, "LDA": 2.13, "HSE06": 3.44}, "last_filled_and_first_empty_levels'_shifts_from_the_wurtzite_phase_eV": {"HSE06": [1.06, -0.18]}}}, "r²SCAN+rVV10_structure_of_the_wurtzite_phase": {"cell_A": [[9.575, 0.0, 0.0], [0.0, 11.056, 0.0], [0.0, 0.0, 10.231]], "fractional_positions": {"Al": "0.0028 0.0004 0.9989; 0.1618 0.2471 0.9972; 0.9967 0.1615 0.2462; 0.1616 0.4083 0.2447; 0.9921 0.9999 0.4997; 0.1533 0.2513 0.4962; 0.9964 0.1658 0.7487; 0.1611 0.4082 0.7537; 0.0091 0.5047 0.9943; 0.1580 0.7554 0.0037; 0.0042 0.6759 0.2480; 0.1568 0.9255 0.2464; 0.9939 0.5002 0.5085; 0.1524 0.7578 0.5014; 0.9950 0.6685 0.7499; 0.1551 0.9213 0.7547; 0.3279 0.9992 0.0006; 0.4988 0.2519 0.0067; 0.3284 0.1752 0.2438; 0.5098 0.4009 0.2486; 0.5066 0.2442 0.4920; 0.3277 0.1579 0.7527; 0.3295 0.4900 0.0153; 0.4976 0.7529 0.9982; 0.5039 0.9270 0.2544; 0.5100 0.7548 0.5123; 0.4997 0.9195 0.7513; 0.8330 0.2527 0.9918; 0.6712 0.1600 0.2561; 0.6752 0.9964 0.5013; 0.8330 0.2490 0.5073; 0.6676 0.1622 0.7415; 0.8410 0.4190 0.7527; 0.6662 0.5007 0.9996; 0.8448 0.7506 0.9953; 0.8414 0.9198 0.2550; 0.6770 0.5003 0.5134; 0.8352 0.7489 0.5084; 0.6763 0.6727 0.7537; 0.8410 0.9146 0.7463", "Y": "0.3304 0.0057 0.4926; 0.5072 0.3983 0.7525; 0.3276 0.6725 0.2384; 0.3295 0.4893 0.4797; 0.3254 0.6711 0.7507; 0.6698 0.0033 0.9956; 0.8472 0.4124 0.2502; 0.6699 0.6753 0.2495", "N": "0.9973 0.0044 0.1855; 0.1567 0.2464 0.1832; 0.9930 0.1632 0.4374; 0.1280 0.4059 0.4262; 0.9971 0.0055 0.6867; 0.1622 0.2443 0.6883; 0.9975 0.1652 0.9354; 0.1670 0.4113 0.9415; 0.0293 0.5189 0.1768; 0.1466 0.7709 0.1837; 0.9957 0.6630 0.4388; 0.1404 0.9133 0.4292; 0.0047 0.5012 0.6962; 0.1375 0.7659 0.6847; 0.0047 0.6661 0.9343; 0.1647 0.9186 0.9424; 0.3305 0.0065 0.1989; 0.5059 0.2373 0.1912; 0.3276 0.1992 0.4265; 0.5341 0.4049 0.4388; 0.3253 0.9933 0.7079; 0.4943 0.2133 0.6723; 0.3326 0.1677 0.9431; 0.4956 0.4175 0.9647; 0.3366 0.4700 0.2073; 0.5004 0.7799 0.1751; 0.3320 0.6916 0.4666; 0.5221 0.9100 0.4383; 0.3173 0.4837 0.6915; 0.5216 0.7606 0.6949; 0.3275 0.6603 0.9786; 0.4790 0.9099 0.9329; 0.6730 0.9987 0.2112; 0.8308 0.2273 0.1766; 0.6735 0.1618 0.4433; 0.8340 0.4146 0.4668; 0.6728 0.9969 0.6964; 0.8324 0.2511 0.6936; 0.6612 0.1935 0.9233; 0.8394 0.4208 0.9454; 0.6552 0.4908 0.1804; 0.8551 0.7642 0.1797; 0.6694 0.6639 0.4651; 0.8350 0.9115 0.4443; 0.6865 0.5106 0.6988; 0.8367 0.7517 0.6930; 0.6695 0.6701 0.9463; 0.8566 0.9081 0.9290"}}, "run_times": ["one phase's search with PET-MAD, and its r²SCAN+rVV10 relaxations in our DFT code (96 atoms): 133 s on 4 vCPUs (AMD EPYC).", "one phase's search with PET-MAD, and its r²SCAN+rVV10 relaxations in our DFT code (96 atoms): 184 s on 8 vCPUs (AMD EPYC).", "one phase's r²SCAN+rVV10 relaxations in our DFT code as a clamped film, with starts and steps from PET-MAD (96 atoms): 305 s on 8 vCPUs (Intel Xeon).", "one route's r²SCAN+rVV10 relaxations and elastic bands in our DFT code, with starts and steps from PET-MAD (96 atoms): 875 s on 8 vCPUs (Intel Xeon).", "r²SCAN+rVV10 single points in our DFT code, with a search for lower electronic states and Bader charges (96 atoms): 432 s on 8 vCPUs (AMD EPYC).", "the phases, bands and saddle relaxed again in r²SCAN, in our DFT code, with steps from PET-MAD (96 atoms): 510 s on 8 vCPUs (AMD EPYC).", "r²SCAN single points in our DFT code, with a search for lower electronic states (96 atoms): 345 s on 8 vCPUs (Intel Xeon).", "the phases, bands and saddle relaxed again in PBEsol, in our DFT code, with steps from PET-MAD (96 atoms): 872 s on 8 vCPUs (Intel Xeon).", "PBEsol single points in our DFT code, with a search for lower electronic states (96 atoms): 119 s on 8 vCPUs (Intel Xeon).", "the phases, bands and saddle relaxed again in LDA, in our DFT code, with steps from PET-MAD (96 atoms): 429 s on 8 vCPUs (Intel Xeon).", "LDA single points in our DFT code, with a search for lower electronic states (96 atoms): 60 s on 8 vCPUs (Intel Xeon).", "HSE06 single points in our DFT code, with a search for lower electronic states (96 atoms): 24 s on one H100."]}